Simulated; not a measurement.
{"material": "amorphous LaAlO₃", "defect": "Hf in place of La", "method": "These results are calculated by density functional theory, in the hybrid HSE06 unless a key names another functional. The film is modelled by 6 periodic cells, with no surface, which were chosen from 8 for a low energy and a wide gap. First the learned potential PET-MAD-S 1.6 quenched them from the melt at about 60 K/ps, with springs to keep hot anions from pairing. r²SCAN then aged each by keeping whichever of over 100 local disturbances lowered it, and r²SCAN+rVV10 relaxed it to zero stress. Plain r²SCAN then relaxed its atoms once more. Each site is a random La atom of a cell. The film only relaxes about the defect, and isn't melted or annealed with it, so an impurity that was there during growth may be bonded otherwise. Our plane-wave PAW DFT code relaxed each charge at fixed volume and spin, first in r²SCAN (500 eV) from distorted starts and from the neighbouring charges' structures, and then in HSE06 (450 eV) from the best of those, at the k-point (¼, ¼, ¼), with Γ too for the band edges. Spin–orbit coupling and zero-point motion are left out. Charged cells have Kumagai and Oba's correction, and vertical levels that of Gake et al., both in our own code, with the film's dielectric constants from perturbation theory in r²SCAN, at Γ in one to three of its cells.", "known_error": "In our tests, mostly on vacancies, H and main-group guests in oxides and nitrides, a site's thermodynamic level in HSE06 moved by 0.05 eV in VASP at the same structures (root mean square), by 0.2 in a cell four times as large, and by 0.2 with 60% more starts, which moved a mean of six sites by 0.1. Most hardly moved, and a few by 1 eV or more. Those starts moved HSE06's vertical levels by 0.4 eV, and formation energies in both HSE06 and r²SCAN by 0.2, apart from two sites in Si₃N₄. Where we compared them, HSE06's gaps of such cells lay from about 1.5 eV under measured ones (SiO₂ and AlN) to about 1 over (Nb₂O₅), so whether a level near an edge is in a real film's gap isn't settled.", "check_against_measurements": "In HSE06, eleven vertical levels in amorphous oxides were 0.9 eV from measured absorption, photoemission and detrapping energies (root mean square), which misses our bar of 0.6, though an absorption also has the attraction that these leave out. The error in a change was 1.2 eV, against 2.1 for predicting none. HSE06's thermodynamic levels in two silicate glasses failed against redox potentials in melts: under 80% of pairs were in order, and changes were worse than predicting none. A melt compensates each charge and these cells don't, and the errors follow the defect's charge, by about 1 eV for each unit.", "definitions": "A level is the Fermi level at which two relaxed charges are equal in energy, whatever barrier lies between them. A vertical level keeps the atoms of its first charge, and has no attraction between electron and hole. Each method's edges are its own highest filled and lowest empty levels of the same cell with nothing added. They can be tail states, and they and the film's own traps can lie on the miscoordinated atoms that a fast quench leaves. U is the level at which a charge gains an electron less that at which it loses one. It is given only at sites where every carrier is on or beside the defect, and the spin on the Hf changes in both steps with no bond between anions made or broken, so its mean needn't be the difference of the mean levels. A carrier counts as spread if under about half of it lies in a sphere of 15 atoms' volume. So small a cell can't hold a shallow, hydrogen-like state. A state with no unpaired electron is spin-restricted. Each method has its own state of each charge, which is the lowest that it found, except that one with a spread carrier has to be 0.7 eV lower to count, and one with a carrier trapped elsewhere 0.5 eV. Charges that weren't tried can be lower, as the film itself can trap further carriers. A bond is any contact within 0.45 Å of the covalent radii's sum that no third atom bridges at over 80°. Formation energies have the Fermi level at the method's own valence edge, and exchange atoms with hcp Hf and double hcp La. They leave out what the glass itself gained, where undoing the defect shows a gain. If the Hf held all the change, its formal valence would be the charge plus 3. An atom's spin or share is that in its Voronoi cell.", "charges_tried": ["+1", "0", "−1"], "site": "2 of 6", "place_angstrom": [3.65, 1.87, 5.25], "bonds_of_the_La_that_was_there_in_r2scan": "O at 2.29, O at 2.34, O at 2.36, O at 2.63, O at 2.71, O at 2.75, O at 2.75 Å", "the_host_cells_atoms_by_number_of_bonds_in_r2scan": {"Al": {"4": 21}, "La": {"6": 4, "7": 9, "8": 5, "9": 3}, "O": {"3": 17, "4": 43, "5": 3}}, "structure_before_relaxing_made_from_the_r2scan_host": {"lattice_angstrom": [[11.411, -0.065, 0.473], [-0.072, 11.292, -0.058], [0.481, -0.054, 11.593]], "positions_angstrom": {"Al1": [11.92, 5.52, 1.99], "Al2": [7.65, 8.76, 8.84], "Al3": [3.62, 9.73, 10.02], "Al4": [2.26, 4.85, 5.57], "Al5": [9.8, 1.09, 1.59], "Al6": [4.79, 3.87, 7.69], "Al7": [2.15, 7.43, 3.64], "Al8": [1.24, 0.4, 2.74], "Al9": [10.94, 6.61, 10.83], "Al10": [7.54, 11.59, 9.66], "Al11": [1.24, 2.41, 1.08], "Al12": [5.51, 10.56, 7.52], "Al13": [8.91, 5.59, 6.35], "Al14": [5.72, 2.47, 2.83], "Al15": [5.04, 7.95, 3.65], "Al16": [11.21, 4.38, 7.81], "Al17": [11.03, 9.11, 3.89], "Al18": [5.98, 10.92, 4.45], "Al19": [9.51, 6.64, 3.52], "Al20": [9.07, 0.08, 4.43], "Al21": [2.03, 7.95, 8.75], "La22": [8.03, 2.12, 7.08], "La23": [11.22, 7.58, 7.05], "La24": [10.89, 3.4, 4.6], "La25": [10.33, 2.48, 10.2], "La26": [11.61, 0.79, 6.89], "La27": [2.59, 9.81, 5.88], "La28": [4.68, 11.22, 0.88], "La29": [6.4, 4.93, 4.74], "La30": [2.49, 4.85, 9.91], "La31": [4.94, 7.1, 7.62], "La32": [2.52, 1.21, 9.29], "La33": [8.25, 9.52, 1.08], "La34": [7.91, 5.55, 9.33], "La35": [8.18, 4.66, 1.39], "La36": [7.71, 8.44, 5.52], "La37": [4.89, 7.22, 0.02], "La38": [5.85, 3.12, 10.69], "La39": [0.9, 8.65, 0.45], "La40": [10.57, 10.08, 9.61], "La41": [3.56, 4.71, 2.23], "O42": [9.11, 0.75, 8.87], "O43": [8.82, 0.12, 2.7], "O44": [9.65, 6.81, 5.29], "O45": [10.56, 2.89, 7.22], "O46": [4.68, 3.48, 3.88], "O47": [9.83, 9.89, 4.88], "O48": [9.22, 5.48, -0.69], "O49": [0.68, 5.33, 6.11], "O50": [7.92, 3.22, 9.22], "O51": [4.08, 0.08, 10.56], "O52": [10.43, 5.29, 2.9], "O53": [11.34, 1.49, 2.53], "O54": [7.36, 6.26, 6.75], "O55": [5.52, 7.23, 5.2], "O56": [8.68, 4.12, 5.49], "O57": [3.75, 9.01, 11.64], "O58": [9.81, 11.26, 0.18], "O59": [1.78, 3.25, 4.93], "O60": [10.53, 8.25, 11.41], "O61": [6.6, 7.56, 9.55], "O62": [9.93, 1.41, 5.13], "O63": [9.84, 5.5, 7.81], "O64": [6.07, 9.25, 0.84], "O65": [1.69, 0.32, 4.42], "O66": [11.75, 6.11, 0.35], "O67": [5.41, 0.83, 3.42], "O68": [0.8, 8.3, 4.4], "O69": [10.1, 8.11, 2.78], "O70": [1.58, 6.9, 2.04], "O71": [3.97, 3.02, 9.0], "O72": [4.21, 9.69, 8.34], "O73": [3.37, 7.13, 9.54], "O74": [4.88, 10.88, 5.86], "O75": [2.4, 1.2, 1.7], "O76": [0.5, 7.11, 8.93], "O77": [2.4, 7.83, 7.04], "O78": [4.92, 2.62, 1.3], "O79": [9.18, 8.35, 8.1], "O80": [8.06, 9.93, 10.06], "O81": [2.54, 0.83, 6.97], "O82": [7.84, 6.34, 3.25], "O83": [6.92, 0.94, 11.19], "O84": [3.41, 8.65, 3.8], "O85": [6.45, 0.52, 8.38], "O86": [5.79, 3.03, 6.52], "O87": [11.96, 4.01, 9.31], "O88": [1.6, 2.62, 10.98], "O89": [6.64, 9.19, 7.42], "O90": [9.86, 2.6, 12.53], "O91": [7.56, -0.02, 5.32], "O92": [5.54, 5.1, 8.67], "O93": [6.94, 5.09, 11.51], "O94": [2.67, 5.9, 4.26], "O95": [6.22, 9.33, 3.75], "O96": [4.9, 6.7, 2.41], "O97": [0.39, 9.89, 7.0], "O98": [1.85, 9.47, 9.71], "O99": [3.58, 5.05, -0.03], "O100": [11.72, 0.84, 9.28], "O101": [1.25, 4.02, 1.84], "O102": [11.96, 10.05, 2.72], "O103": [3.56, 4.73, 6.75], "O104": [7.18, 3.36, 3.02], "Hf105": [3.65, 1.87, 5.25]}}, "gap_in_hse06_ev": 5.29, "gap_in_r2scan_ev": 4.23, "levels": [{"charges": "+1/0", "above_valence_edge_in_hse06_ev": 4.79, "below_conduction_edge_in_hse06_ev": 0.5, "above_valence_edge_in_r2scan_ev": 4.4, "notes_on_hse06": ["Here a carrier lies mainly on the film's atoms beyond the defect's first neighbours at charge 0, in a trap that the film has anyway or that the defect made."]}, {"charges": "0/−1", "above_valence_edge_in_hse06_ev": 4.39, "below_conduction_edge_in_hse06_ev": 0.9, "above_valence_edge_in_r2scan_ev": 3.23, "notes_on_hse06": ["Here a carrier lies mainly on the film's atoms beyond the defect's first neighbours at charge 0, in a trap that the film has anyway or that the defect made."]}, {"charges": "+1/−1", "above_valence_edge_in_hse06_ev": 4.59, "below_conduction_edge_in_hse06_ev": 0.7, "above_valence_edge_in_r2scan_ev": 3.81}], "vertical_levels": [{"from_charge": "−1", "to_charge": "0", "above_valence_edge_in_hse06_ev": 1.49, "below_conduction_edge_in_hse06_ev": 3.81}], "states_in_hse06": [{"charge": "+1", "unpaired_electrons": 0, "lowest_of_the_charges_tried_at_fermi_levels": "below 4.59 eV", "formation_energy_in_r2scan_ev": -2.1, "correction_included_in_hse06_ev": 0.09, "bonds_of_the_added_Hf": "O at 2.00, O at 2.00, O at 2.03, O at 2.03, O at 2.20 Å", "unpaired_electrons_tried_in_either_method": [0], "starts": {"HSE06": 2, "r²SCAN": 12}, "largest_force_ev_per_angstrom": 0.022, "relaxed_positions_of_atoms_that_moved_over_0.15_angstrom": {"Al2": [7.72, 8.91, 8.88], "Al3": [3.6, 9.46, 9.94], "Al4": [2.25, 5.85, 6.01], "Al6": [5.36, 3.78, 8.11], "Al8": [1.19, 0.25, 2.73], "Al10": [7.5, 11.77, 9.75], "Al11": [1.3, 2.27, 1.08], "Al14": [5.37, 2.38, 2.93], "Al21": [1.87, 8.29, 8.41], "La23": [11.06, 7.67, 6.98], "La25": [10.77, 2.5, 10.35], "La26": [11.84, 1.01, 6.8], "La27": [2.74, 9.93, 5.66], "La28": [4.63, 11.05, 0.85], "La30": [2.74, 5.09, 9.67], "La31": [5.01, 7.3, 7.6], "La32": [2.73, 1.08, 9.27], "La37": [5.02, 7.24, 0.14], "La38": [5.68, 3.16, 11.01], "La40": [10.7, 10.11, 9.72], "O42": [8.99, 1.32, 9.15], "O46": [4.33, 3.28, 4.08], "O49": [0.54, 5.45, 6.04], "O50": [7.01, 3.47, 8.75], "O51": [4.19, -0.17, 10.44], "O56": [8.54, 4.08, 5.53], "O59": [1.52, 2.88, 5.04], "O61": [6.77, 7.65, 9.63], "O65": [1.46, -0.02, 4.42], "O67": [5.49, 0.68, 3.2], "O69": [9.85, 8.15, 2.86], "O71": [4.12, 3.02, 9.15], "O72": [4.07, 9.77, 8.14], "O73": [3.3, 7.61, 9.38], "O75": [2.36, 0.93, 1.63], "O76": [0.47, 7.23, 8.81], "O77": [2.47, 7.43, 6.82], "O78": [4.47, 2.69, 1.47], "O79": [9.24, 8.6, 8.07], "O80": [8.15, 10.13, 10.04], "O81": [2.82, 1.24, 6.83], "O82": [7.81, 6.14, 3.21], "O83": [6.76, 1.05, 11.24], "O86": [5.47, 3.21, 6.47], "O87": [12.08, 4.18, 9.29], "O88": [1.58, 2.35, 10.96], "O92": [5.15, 5.4, 8.77], "O97": [0.99, 9.54, 7.29], "O98": [1.78, 9.6, 9.8], "O100": [11.86, 0.8, 9.15], "O102": [11.86, 9.94, 2.62], "O103": [3.15, 4.61, 6.83], "O104": [6.75, 3.44, 2.92], "Hf105": [3.39, 2.89, 5.84]}}, {"charge": "0", "unpaired_electrons": 1, "carriers": "some trapped elsewhere in the film", "formation_energy_in_r2scan_ev": 2.3, "bonds_of_the_added_Hf": "O at 2.00, O at 2.00, O at 2.02, O at 2.04, O at 2.19 Å", "atoms_with_most_spin": [{"atom": "La26", "spin": 0.22, "from_the_added_atom_angstrom": 3.5, "bonds": "O at 2.37, O at 2.38, O at 2.44, O at 2.50, O at 2.50, O at 2.56, O at 3.03 Å"}, {"atom": "La40", "spin": 0.18, "from_the_added_atom_angstrom": 6.6, "bonds": "O at 2.31, O at 2.40, O at 2.53, O at 2.66, O at 2.69, O at 2.71, O at 2.75, O at 3.10 Å"}, {"atom": "La22", "spin": 0.16, "from_the_added_atom_angstrom": 5.1, "bonds": "O at 2.41, O at 2.50, O at 2.52, O at 2.57, O at 2.67, O at 2.72, O at 2.82, O at 3.16 Å"}], "other_minima": [{"uncorrected_energy_over_this_in_hse06_ev": 0.54, "unpaired_electrons": 1, "carriers": "on or beside the defect"}], "unpaired_electrons_tried_in_either_method": [1], "starts": {"HSE06": 2, "r²SCAN": 15}, "largest_force_ev_per_angstrom": 0.033, "relaxed_positions_of_atoms_that_moved_over_0.15_angstrom": {"Al2": [7.7, 8.9, 8.9], "Al3": [3.6, 9.48, 9.94], "Al4": [2.23, 5.87, 6.0], "Al6": [5.38, 3.78, 8.1], "Al8": [1.19, 0.25, 2.72], "Al10": [7.48, 11.8, 9.82], "Al11": [1.33, 2.28, 1.08], "Al14": [5.35, 2.39, 2.92], "Al21": [1.87, 8.3, 8.41], "La22": [8.24, 2.02, 7.15], "La23": [11.04, 7.69, 6.99], "La25": [10.79, 2.56, 10.39], "La26": [11.8, 0.97, 6.79], "La27": [2.75, 9.95, 5.66], "La28": [4.59, 11.04, 0.87], "La30": [2.75, 5.1, 9.65], "La31": [5.01, 7.31, 7.6], "La32": [2.74, 1.1, 9.26], "La37": [5.01, 7.25, 0.13], "La38": [5.68, 3.18, 11.01], "La40": [10.64, 10.23, 9.63], "La41": [3.45, 4.79, 2.31], "O42": [8.95, 1.47, 9.39], "O46": [4.32, 3.3, 4.08], "O49": [0.53, 5.48, 6.03], "O50": [7.01, 3.5, 8.74], "O51": [4.17, -0.16, 10.46], "O59": [1.52, 2.91, 5.0], "O61": [6.71, 7.66, 9.64], "O65": [1.47, -0.03, 4.41], "O67": [5.47, 0.69, 3.21], "O69": [9.89, 8.12, 2.8], "O71": [4.14, 3.03, 9.15], "O72": [4.09, 9.79, 8.15], "O73": [3.3, 7.62, 9.37], "O75": [2.38, 0.93, 1.64], "O76": [0.5, 7.21, 8.8], "O77": [2.49, 7.44, 6.81], "O78": [4.44, 2.72, 1.47], "O80": [8.14, 10.15, 10.04], "O81": [2.83, 1.25, 6.82], "O82": [7.81, 6.14, 3.2], "O83": [6.7, 1.04, 11.3], "O86": [5.43, 3.26, 6.45], "O87": [12.09, 4.2, 9.27], "O88": [1.63, 2.39, 10.97], "O92": [5.14, 5.41, 8.75], "O97": [1.0, 9.55, 7.28], "O98": [1.78, 9.61, 9.79], "O100": [11.88, 0.86, 9.18], "O102": [11.87, 9.94, 2.6], "O103": [3.1, 4.62, 6.84], "O104": [6.74, 3.45, 2.9], "Hf105": [3.36, 2.91, 5.83]}}, {"charge": "−1", "unpaired_electrons": 0, "carriers": "on or beside the defect", "lowest_of_the_charges_tried_at_fermi_levels": "above 4.59 eV", "formation_energy_in_r2scan_ev": 5.53, "correction_included_in_hse06_ev": 0.05, "bonds_of_the_added_Hf": "O at 1.91, O at 1.97, O at 2.02, Al at 2.84 Å", "other_minima": [{"uncorrected_energy_over_this_in_hse06_ev": 0.18, "unpaired_electrons": 0}, {"uncorrected_energy_over_this_in_hse06_ev": 0.94, "unpaired_electrons": 0, "carriers": "some trapped elsewhere in the film"}, {"uncorrected_energy_over_this_in_hse06_ev": 1.03, "unpaired_electrons": 2, "carriers": "some trapped elsewhere in the film"}], "unpaired_electrons_tried_in_either_method": [0, 2], "starts": {"HSE06": 4, "r²SCAN": 19}, "largest_force_ev_per_angstrom": 0.019, "relaxed_positions_of_atoms_that_moved_over_0.15_angstrom": {"Al3": [3.55, 9.88, 10.0], "Al4": [2.56, 4.92, 5.78], "Al5": [9.68, 1.19, 1.55], "Al6": [4.88, 4.01, 7.77], "Al8": [1.06, 0.54, 2.89], "Al9": [10.94, 6.73, 10.92], "Al14": [5.54, 2.38, 2.88], "Al16": [11.33, 4.28, 7.76], "Al17": [11.26, 9.33, 4.0], "Al19": [9.71, 6.75, 3.55], "Al20": [8.92, -0.02, 4.36], "La24": [10.66, 3.27, 4.45], "La25": [10.21, 2.39, 10.24], "La26": [11.36, 0.63, 6.79], "La29": [6.22, 4.86, 4.93], "La30": [2.36, 4.87, 10.03], "La32": [2.45, 1.39, 9.1], "La33": [8.15, 9.64, 0.99], "La35": [8.08, 4.83, 1.49], "La36": [7.69, 8.34, 5.37], "O45": [10.77, 2.92, 6.85], "O46": [4.37, 3.11, 4.03], "O47": [9.69, 9.79, 4.75], "O48": [9.16, 5.69, -0.56], "O49": [1.0, 5.37, 6.39], "O51": [3.87, 0.25, 10.48], "O53": [11.21, 1.58, 2.44], "O58": [9.62, 11.5, 0.03], "O59": [1.25, 2.03, 4.16], "O60": [10.58, 8.38, 11.48], "O62": [9.69, 1.33, 5.11], "O63": [9.91, 5.35, 7.73], "O65": [0.95, -0.47, 4.4], "O67": [5.49, 0.66, 3.19], "O69": [10.55, 8.08, 2.85], "O70": [1.73, 6.82, 2.06], "O71": [3.89, 3.2, 8.95], "O74": [4.84, 10.67, 5.83], "O79": [9.29, 8.21, 8.33], "O81": [2.46, 1.0, 6.6], "O82": [8.01, 6.62, 3.23], "O83": [6.83, 0.98, 11.06], "O86": [5.93, 3.19, 6.65], "O87": [11.89, 3.83, 9.32], "O90": [9.67, 2.73, 12.59], "O92": [5.71, 5.1, 8.84], "O102": [11.87, 10.22, 2.52], "O103": [4.0, 5.17, 6.77], "O104": [6.79, 3.57, 3.05], "Hf105": [2.92, 2.19, 5.09]}}]}